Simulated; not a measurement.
{"formula": "Mg14ZrBi", "space_group": "P-6m2", "property": "orbital make-up of the electronic states", "method": {"name": "r²SCAN, with Löwdin's projections of the states", "program": "our DFT code", "known_error": "In our tests on 61 crystals, our DFT code and VASP agreed within 0.05 eV on a centre and 1 point on a share nine times in ten, but another choice of orbitals often changes a share by 10 to 60% of itself, and typically moves a centre by 0.1 eV, or by 0.3 for an early metal's d and 0.7 for a metal's p."}, "notes": ["Our DFT code projects the states on free atoms' orbitals, made orthogonal by Löwdin's method, and our own script averages over energy, so counts and shares are approximate.", "A shell's centre is the mean energy of the middle 80% of its filled states, over all its element's atoms, and its marks are the means around their 10% and 90% points. Its count includes its share of the bonds, so a formally empty shell has one too.", "Energies are from the Fermi level, and states are counted down to −17 eV. A shell may have gaps between its marks, so its centre is a mean and needn't be a level. Weight in a distant band can pull a mark far out, and the centre too.", "Densities of states are of both spins, and are converged to about 5%, except beside narrow peaks and in dips. Those at the Fermi level are averaged over about 0.1 eV, so beside a steep edge they take in its tail.", "These states are calculated without spin–orbit coupling, which would split Bi 6p."], "caution": "Some of these results are doubtful; see the notes after them.", "values": {"filled_shells": {"Zr 4d": {"electrons_per_atom": 4.1, "centre_eV": -0.98, "lower_mark_eV": -2.8, "upper_mark_eV": -0.2}, "Bi 6s": {"electrons_per_atom": 1.9, "centre_eV": -11.51, "lower_mark_eV": -11.8, "upper_mark_eV": -6.6}, "Bi 6p": {"electrons_per_atom": 4.7, "centre_eV": -3.35, "lower_mark_eV": -5.5, "upper_mark_eV": -1.0}}, "states_at_the_fermi_level_per_eV_per_atom": 0.46, "mean_states_per_eV_per_atom_in_ranges_from_the_fermi_level": {"−1.5 to 0 eV": 0.47, "−0.3 to 0 eV": 0.36, "0 to 0.3 eV": 0.54, "0 to 1.5 eV": 0.46}, "shares_at_the_fermi_level_percent": {"Zr 4d": 21, "Bi 6p": 5, "the rest": 74}, "states_at_the_fermi_level_per_eV_per_atom_of_its_element": {"Zr 4d": 1.52, "Bi 6s": 0.017, "Bi 6p": 0.4}}, "structure": {"cell": {"a": 6.407, "c": 10.3}, "sites": [["Mg", "2g", 0, 0, 0.2421], ["Mg", "3j", 0.8298, 0.1702, 0], ["Mg", "3k", 0.835, 0.165, 0.5], ["Mg", "6n", 0.4973, 0.5027, 0.2458], ["Zr", "1c", "1/3", "2/3", 0], ["Bi", "1d", "1/3", "2/3", 0.5]], "relaxed_in": "r²SCAN", "starting_structure": "a calculated one from the Alexandria database"}, "ground_state": {"method": "r²SCAN", "program": "our DFT code", "energy_above_hull_meV_per_atom": 75, "magnetic_order": "none"}, "notes_on_the_results": {"notes": ["Within 1.5 eV of the Fermi level the density of states, per eV and atom and averaged over about 0.1 eV, is highest (0.61) at −0.65 eV. Within 1.5 eV of the Fermi level it is lowest (0.36) at −0.25 eV.", "The rest of the states lies in shells that aren't named, such as most elements' outer s, or in no orbital, as between the atoms. At the Fermi level it is so large that the named shells are a poor description. Most metals' empty p shells aren't projected on, so their neighbours' counts and shares take in part of that weight."]}, "run_times": {"this_property": ["Our DFT code, r²SCAN single point with density of states (16 atoms, 196 k-points, 1,008-point k-mesh for the density of states): 36 s on 16 vCPUs (AMD EPYC)."]}}